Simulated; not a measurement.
{"formula": "YAgHfS4", "space_group": "Imma", "property": "electric field gradients and quadrupole couplings", "method": {"name": "r²SCAN", "program": "dft", "known_error": "In our tests on 74 crystals, 83 quadrupole couplings of various elements lay typically 10% from the measured ones, and within 25% four times in five, though small ones can be far off."}, "notes": ["The gradients are for atoms at rest. Vzz is the tensor's principal value of largest size. A coupling is the size of eQVzz/h, for the isotope's tabulated quadrupole moment Q (Stone, IAEA, INDC(NDS)-0833, 2021). A site's number counts its element's sites in the structure's order.", "Spin–orbit coupling is left out, which can move the gradients at and beside Hf. In our tests it moved some heavy elements' by next to nothing, and Bi's in Bi₂Se₃ by over half.", "The remaining notes are on the crystal's structure and ground state.", "r²SCAN puts Cu's and Ag's filled d levels too high, so such a compound's gap is typically 0.6 to 1.1 eV too narrow, and can close."], "caution": "Some of these results are doubtful; see the notes after them.", "structure": {"cell": {"a": 7.56, "b": 7.89, "c": 11.002}, "sites": [["Ag", "4e", 0, 0.25, 0.6291], ["Y", "4a", 0, 0, 0], ["Hf", "4c", 0.25, 0.25, 0.25], ["S", "8h", 0, 0.0276, 0.249], ["S", "8i", 0.2439, 0.25, 0.0198]], "relaxed_in": "r²SCAN", "starting_structure": "a calculated one from the Alexandria database"}, "values": {"sites": {"Ag": {"Vzz_1e21_V_per_m2": 0.9, "asymmetry": 0.18}, "Y": {"Vzz_1e21_V_per_m2": 3.49, "asymmetry": 0.9}, "Hf": {"Vzz_1e21_V_per_m2": -9.08, "asymmetry": 0.23, "isotope": "177Hf", "quadrupole_coupling_size_MHz": 740, "highest_NQR_line_MHz": 158}, "S1": {"Vzz_1e21_V_per_m2": -3.11, "asymmetry": 0.83, "Vzz_axis": "towards a neighbouring Y", "isotope": "33S", "quadrupole_coupling_size_MHz": 5.21, "highest_NQR_line_MHz": 2.89}, "S2": {"Vzz_1e21_V_per_m2": 3.18, "asymmetry": 0.3, "Vzz_axis": "at 19° to its shortest bond (to Ag)", "isotope": "33S", "quadrupole_coupling_size_MHz": 5.33, "highest_NQR_line_MHz": 2.7}}}, "ground_state": {"method": "r²SCAN", "program": "dft", "energy_above_hull_meV_per_atom": 0, "magnetic_order": "none"}, "notes_on_the_results": {"notes": ["By Löwdin's projections, S1's p orbital along the axis of Vzz holds 1.62 electrons, and the two across it 1.58 each on average; S2's p orbital along the axis of Vzz holds 1.59 electrons, and the two across it 1.62 each on average. These counts move charge from anions to cations, so they compare only between sites with like neighbours, and to about 0.03 electron. In our tests an imbalance of under 0.2 electron followed the gradient poorly.", "Where the asymmetry is near 1, Vzz's sign and axis say little."]}, "run_times": {"this_property": ["r²SCAN single point with electric field gradients (14 atoms, 5×5×5 k-mesh): 18 s on 4 vCPUs (AMD EPYC).", "r²SCAN single point (14 atoms, 5×5×5 k-mesh): 25 s on 4 vCPUs (AMD EPYC).", "Together these used 2.9 vCPU-minutes."]}}